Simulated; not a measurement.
{"formula": "FrSnSe2S", "space_group": "P-1", "property": "electric field gradients and quadrupole couplings", "method": {"name": "r²SCAN+rVV10", "program": "dft", "known_error": "In our tests on 74 crystals, 83 quadrupole couplings of various elements lay typically 10% from the measured ones, and within 25% four times in five, though small ones can be far off."}, "notes": ["The gradients are for atoms at rest. Vzz is the tensor's principal value of largest size. A coupling is the size of eQVzz/h, for the isotope's tabulated quadrupole moment Q (Stone, IAEA, INDC(NDS)-0833, 2021). A site's number counts its element's sites in the structure's order.", "Spin–orbit coupling is left out, which can move the gradients at and beside Sn. In our tests it moved some heavy elements' by next to nothing, and Bi's in Bi₂Se₃ by over half.", "We haven't compared a gradient at Fr with measurement, so the known error doesn't cover it.", "The remaining notes are on the crystal's structure and ground state.", "Nearly all the compounds of Fr from which the hull is built are copies of like elements' compounds, so a missing competing phase is likelier than usual.", "The gap in r²SCAN+rVV10 is typically 20 to 30% too narrow, by our tests."], "caution": "Some of these results are doubtful; see the notes after them.", "structure": {"cell": {"a": 7.004, "b": 6.977, "c": 7.999, "alpha": 92.49, "beta": 115.42, "gamma": 108.38}, "sites": [["Fr", "2i", 0.2446, 0.1701, 0.3881], ["Sn", "2i", 0.2196, 0.5134, 0.9305], ["Se", "2i", 0.1828, 0.6227, 0.6132], ["Se", "2i", 0.3437, 0.2057, 0.9518], ["S", "2i", 0.2106, 0.6775, 0.2002]], "relaxed_in": "r²SCAN+rVV10", "starting_structure": "a guess, made by putting other elements into another crystal's structure, with its cell estimated from like compounds, by learned potentials and a fit to DFT's volumes"}, "values": {"sites": {"Fr": {"Vzz_1e21_V_per_m2": 10.8, "asymmetry": 0.63}, "Sn": {"Vzz_1e21_V_per_m2": -6.52, "asymmetry": 0.45}, "Se1": {"Vzz_1e21_V_per_m2": 48.2, "asymmetry": 0.98}, "Se2": {"Vzz_1e21_V_per_m2": -26.5, "asymmetry": 1.0}, "S": {"Vzz_1e21_V_per_m2": 11.5, "asymmetry": 0.9, "Vzz_axis": "at 25° to its shortest bond (to Sn)", "isotope": "33S", "quadrupole_coupling_size_MHz": 19.4, "highest_NQR_line_MHz": 10.9}}}, "ground_state": {"method": "r²SCAN+rVV10", "program": "dft", "energy_above_hull_meV_per_atom": 0, "magnetic_order": "none"}, "notes_on_the_results": {"notes": ["By Löwdin's projections, S's p orbital along the axis of Vzz holds 1.36 electrons, and the two across it 1.71 each on average. These counts move charge from anions to cations, so they compare only between sites with like neighbours, and to about 0.03 electron. In our tests such counts followed large changes of a gradient, but not always those of about 10%.", "Where the asymmetry is near 1, Vzz's sign and axis say little."]}, "run_times": {"this_property": ["r²SCAN+rVV10 single point with electric field gradients (10 atoms, 144 k-points): 20 s on 16 vCPUs (Intel Xeon).", "r²SCAN+rVV10 single point (10 atoms, 144 k-points): 55 s on 16 vCPUs (Intel Xeon).", "Together these used 20 vCPU-minutes."]}}